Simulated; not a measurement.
{"formula": "Zn2WO4", "space_group": "C2/c", "property": "quasiparticle band gap", "method": {"name": "G₀W₀ from r²SCAN, without phonons or spin–orbit coupling, but for the values that name the coupling", "program": "dft", "known_error": "In our tests on 47 oxides of early transition metals, G₀W₀ from r²SCAN was nearly always too wide: by 0.3 eV on average against ten band gaps, and by 1.2 against 37 edges of absorption. With Ti, V or Cr that is probably partly because our basis is incomplete."}, "notes": ["For the gap with spin–orbit coupling, each band edge is moved as the coupling moves it in r²SCAN.", "The DFT code gives the quasiparticle levels, and our own scripts extrapolate them in plane waves and k-points and interpolate them onto a denser mesh of k-points.", "Coordinates of k are in the reciprocal axes of the conventional cell."], "caution": "The crystal's structure or ground state is in some doubt; see the notes after the results.", "values": {"band_gap_eV": 2.28, "gap_type": "indirect, but nearly direct", "valence_top_at": "near k = (0.42, 0.01, −0.31)", "conduction_bottom_at": "near k = (0.53, 0.01, −0.35)", "least_direct_gap_eV": 2.31, "least_direct_gap_at": "near k = (0.46, 0.03, −0.33)", "numerical_error_eV": 0.07, "quasiparticle_weight_at_valence_top": 0.76, "quasiparticle_weight_at_conduction_bottom": 0.75, "gap_between_the_same_states_in_r²SCAN_eV": 1.43, "gap_between_the_same_states_with_bare_exchange_eV": 8.0, "band_gap_with_spin_orbit_eV": 2.22, "least_direct_gap_with_spin_orbit_eV": 2.26}, "structure": {"cell": {"a": 7.931, "b": 10.896, "c": 4.792, "beta": 115.26}, "sites": [["Zn", "8f", 0.1431, 0.1197, 0.4663], ["W", "4e", 0, 0.6028, 0.25], ["O", "8f", 0.1516, 0.4501, 0.1587], ["O", "8f", 0.1515, 0.2948, 0.6766]], "relaxed_in": "r²SCAN+U (U = 3 eV on W)", "starting_structure": "a calculated one from the Open Quantum Materials Database"}, "ground_state": {"method": "r²SCAN+U", "program": "dft", "energy_above_hull_meV_per_atom": 133, "band_gap_eV": 1.48, "band_gap_with_spin_orbit_eV": 1.42, "magnetic_order": "none"}, "notes_on_the_results": {"notes": ["G₀W₀ starts from r²SCAN without the U, whose gap on this structure is 1.43 eV.", "At their nearest, the two edges' k-points lie 0.09 Å⁻¹ apart.", "On 32 k-points, with the screening and the empty bands cut off at 100 eV, G₀W₀'s gap is an unconverged 2.41 eV. Extrapolating the mesh, from 16 and 32 points, changes that by +0.01 eV. Extrapolating the basis, by runs with harder PAW files and cutoffs of up to 260 eV on a coarser mesh, and by a remainder that is fitted to higher cutoffs in small cells, changes it by −0.14 eV. An edge lies between the mesh's points, where the correction is interpolated. The numerical error is about ±0.07 eV, mostly from the basis.", "The remaining notes are on the crystal's structure and ground state.", "The lowest calculated mixture of competing phases rests on the fitted energy of W, with which that metal's compounds are usually off by 0.1 eV for each of its atoms, and seldom by over 0.3. Alloys and other metal-rich compounds of W are left out in r²SCAN+U, and one of them might lower the mixture."]}, "run_times": {"this_property": ["G₀W₀@r²SCAN quasiparticle energies with their ground state, 4 runs (14 atoms): from 14 s (4 k-points, 487 bands, 100 eV screening cutoff) to 60 s (4 k-points, 993 bands, 165 eV screening cutoff) on 4 vCPUs (Intel Xeon), summing to 2.4 min.", "G₀W₀@r²SCAN quasiparticle energies with their ground state, 2 runs (14 atoms): 25 s (32 k-points, 487 bands, 100 eV screening cutoff) and 54 s (4 k-points, 1,875 bands, 260 eV screening cutoff) on 16 vCPUs (Intel Xeon).", "r²SCAN+U single point with band energies, 2 runs (14 atoms, 200 k-points): 21 s (bands at 5 k-points) and 29 s (bands at 8 k-points) on 4 vCPUs (Intel Xeon).", "r²SCAN single point, 2 runs (14 atoms): 5 s (60 k-points) and 7 s (200 k-points) on 4 vCPUs (AMD EPYC 9R45).", "r²SCAN single point with band energies, 3 runs (14 atoms, 60 k-points): from 13 s (bands at 61 k-points) to 19 s (bands at 38 k-points) on 4 vCPUs (Intel Xeon), summing to 49 s.", "r²SCAN+SOC single point with band energies (14 atoms, 60 k-points, with a search for the band edges over many further k-points): 20 s on 16 vCPUs (Intel Xeon).", "r²SCAN single point with band energies (14 atoms, 60 k-points, bands at 5 k-points): 9 s on 4 vCPUs (Intel Xeon).", "Together these used 44 vCPU-minutes."]}}